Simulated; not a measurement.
{"formula": "ScSe", "space_group": "Fm-3m", "property": "plasma frequency and Fermi velocity", "method": {"name": "r²SCAN", "program": "The DFT code and BoltzTraP2 26.3.1", "known_error": "In our tests on 28 metals, its plasma frequencies missed the measured ones by 13% in the median and were mostly too high, most of all in the magnets Fe and FeSn, at 1.7 and 2.6 times the measured."}, "notes": ["BoltzTraP2 interpolated the bands from 165 irreducible k-points. The sums over the Fermi surface are at 300 K, without spin–orbit coupling. The plasma frequency is Drude's, unscreened. All electrons are taken to have one mean free path λ, which isn't calculated. Correlations that make electrons heavier are left out.", "The remaining notes are on the crystal's structure and ground state.", "A real form can lie above another if it is made at high pressure or temperature. DFT can also misrank two forms, as r²SCAN puts rutile above anatase, and hcp Co above bcc."], "caution": "The crystal's structure or ground state is in some doubt; see the notes after the results.", "structure": {"cell": {"a": 5.46}, "sites": [["Sc", "4a", 0, 0, 0], ["Se", "4b", 0.5, 0.5, 0.5]], "relaxed_in": "r²SCAN", "starting_structure": "a measured one from the Crystallography Open Database"}, "values": {"plasma_frequency_eV": 6.03, "rms_fermi_velocity_1e5_m_per_s": 6.86, "resistivity_times_mean_free_path_1e-16_ohm_m2": 9.55}, "ground_state": {"method": "r²SCAN", "program": "dft", "energy_above_hull_meV_per_atom": 33, "magnetic_order": "none"}, "notes_on_the_results": {"notes": ["The remaining notes are on the crystal's structure and ground state.", "The crystal lies 33 meV per atom above another structure of this formula, one built by analogy with a form of ScTe, in space group P6_3/mmc."]}, "run_times": {"this_property": ["r²SCAN single point with band energies, 3 runs (2 atoms, 10×10×10 k-mesh): from 1 s (bands at 72 k-points) to 3 s (bands at 320 k-points) on 4 vCPUs (AMD EPYC), summing to 7 s.", "BoltzTraP2, band interpolation and Boltzmann transport, 2 runs (2 atoms, 5 bands): 10 s (72 irreducible k-points) and 12 s (165 irreducible k-points) on 4 vCPUs (AMD EPYC).", "Together these used 1.9 vCPU-minutes."]}}